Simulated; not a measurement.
{"formula": "RbKCa2Sb2", "space_group": "P4mm", "property": "lattice thermal conductivity", "of": {"temperature_K": 300}, "method": {"name": "the phonons' Boltzmann equation with three-phonon, four-phonon and isotope scattering, and wave-like tunnelling between branches, on forces from r²SCAN+rVV10", "program": "The DFT code, phono3py 4.13 and FourPhonon 1.3, with our own scripts for the force constants", "known_error": "In our test of r²SCAN near 300 K on 44 crystals that are bonded in three dimensions, it lay typically 13% above single crystals' measured values and 50% above polycrystals', and one in ten was off by a factor of 2."}, "notes": ["Rb and K are ordered here on sites with like surroundings, over which a real sample may mix them at random. The conductivity is the ordered model's. Scattering by disorder is left out, so the disordered alloy's may be several times lower, above all where it mixes unlike masses.", "The conductivity is a mean over directions, for the perfect lattice as it is at 0 K, whether or not that survives to this temperature.", "The force constants were fitted to the forces in 156 randomly displaced supercells, with Born charges found by perturbation theory with r²SCAN.", "The strongest bonds set the cubic forces' share, which says little of a loosely held atom.", "The carriers' medians are weighted by the heat that each mode carries, and that of the free path needn't be the product of the other two. These medians follow whichever modes still carry the heat, so more scattering can raise them.", "The carriers' speed along a direction is only its part that way, and the figures that name no direction are of the mean.", "Branches are counted from the lowest at each wavevector.", "The phonons' mesh has 2,025 wavevectors, and a listed mode's share of the heat is that of all its equivalent wavevectors together. The modes nearest Γ also stand for the longer waves that the mesh misses, so their shares, and those of the lowest frequencies, depend on the mesh. The four-phonon rates are sampled at random, so the lifetime and share of a mode that is scattered mostly that way can be far off.", "Tunnelling between branches is in the conductivity, and is left out of the shares of the heat and of the medians.", "An element's sites are numbered in the order in which the structure lists them.", "Wavevectors q are in the reciprocal axes of the conventional cell.", "The values leave out spin–orbit coupling.", "The remaining notes are on the crystal's structure and ground state.", "The gap in r²SCAN+rVV10 is typically 20 to 30% too narrow, by our tests."], "structure": {"cell": {"a": 5.326, "c": 8.325}, "sites": [["Rb", "1a", 0, 0, 0], ["K", "1b", 0.5, 0.5, 0.2687], ["Ca", "2c", 0.5, 0, 0.6345], ["Sb", "1a", 0, 0, 0.4344], ["Sb", "1b", 0.5, 0.5, 0.8367]], "relaxed_in": "r²SCAN+rVV10", "starting_structure": "a calculated one from the Open Quantum Materials Database"}, "values": {"conductivity_W_per_m_K": 1.3, "conductivity_by_axis_W_per_m_K": {"a": 1.5, "b": 1.5, "c": 0.76}, "isotopically_pure_conductivity_W_per_m_K": 1.3, "conductivity_in_100_nm_grains_W_per_m_K": 1.0, "conductivity_by_axis_within_one_100_nm_grain_W_per_m_K": {"a": 1.2, "b": 1.2, "c": 0.57}, "frequency_below_which_heat_is_carried_in_100_nm_grains_cm-1": {"50%": 46, "90%": 195}, "percent_of_heat_by_the_lowest_three_branches_in_100_nm_grains": 53, "lattice_thermal_diffusivity_mm2_per_s": 1.3, "isochoric_heat_capacity_MJ_per_m3_K": 1.02, "heat_carriers": {"median_free_path_nm": 13, "median_speed_km_per_s": 1.8, "median_lifetime_ps": 7.1, "percent_of_heat_capacity_that_carries_half_the_heat": 2.1}, "heat_carriers_along_the_best_direction": {"median_speed_km_per_s": 1.4, "median_lifetime_ps": 5.9, "percent_of_heat_capacity_that_carries_half_the_heat": 1.6}, "heat_carriers_along_the_worst_direction": {"median_speed_km_per_s": 1.2, "median_lifetime_ps": 12, "percent_of_heat_capacity_that_carries_half_the_heat": 0.47}, "frequency_below_which_heat_is_carried_cm-1": {"50%": 34, "90%": 188}, "percent_of_heat_by_frequency_cm-1": {"0 to 25": 36, "25 to 50": 26, "50 to 75": 8, "75 to 100": 5, "100 to 125": 1, "125 to 150": 1, "150 to 175": 7, "175 to 200": 9, "200 to 225": 6, "over 225": 1}, "percent_of_heat_by_branch": {"1": 19, "2": 24, "3": 20, "4": 2, "5": 2, "6": 1, "7 to 18": 32}, "modes_that_carry_the_most_heat": [{"branch": 3, "at": "q = (1/15, 0, 0)", "equivalent_wavevectors": 4, "frequency_cm-1": 15, "speed_km_per_s": 3.5, "lifetime_ps": 61, "percent_of_heat": 3.9}, {"branch": 2, "at": "q = (1/15, 1/15, 0)", "equivalent_wavevectors": 4, "frequency_cm-1": 14, "speed_km_per_s": 2.3, "lifetime_ps": 120, "percent_of_heat": 2.9}, {"branch": 2, "at": "q = (1/15, 0, 1/9)", "equivalent_wavevectors": 8, "frequency_cm-1": 12, "speed_km_per_s": 1.9, "lifetime_ps": 88, "percent_of_heat": 2.8}, {"branch": 3, "at": "q = (1/15, 0, 1/9)", "equivalent_wavevectors": 8, "frequency_cm-1": 19, "speed_km_per_s": 3.1, "lifetime_ps": 24, "percent_of_heat": 2.1}, {"branch": 2, "at": "q = (1/15, 1/15, 1/9)", "equivalent_wavevectors": 8, "frequency_cm-1": 15, "speed_km_per_s": 2.2, "lifetime_ps": 49, "percent_of_heat": 1.9}, {"branch": 3, "at": "q = (0, 0, 1/9)", "equivalent_wavevectors": 2, "frequency_cm-1": 14, "speed_km_per_s": 3.2, "lifetime_ps": 50, "percent_of_heat": 1.4}, {"branch": 2, "at": "q = (2/15, 1/15, 1/9)", "equivalent_wavevectors": 16, "frequency_cm-1": 22, "speed_km_per_s": 2.1, "lifetime_ps": 22, "percent_of_heat": 1.4}, {"branch": 1, "at": "q = (1/15, 0, 0)", "equivalent_wavevectors": 4, "frequency_cm-1": 6, "speed_km_per_s": 1.6, "lifetime_ps": 100, "percent_of_heat": 1.3}], "heat_capacity_weighted_anharmonic_linewidth_percent_of_frequency": 3.6, "cubic_forces_at_classical_thermal_displacements_percent_of_harmonic": 21, "four_phonon_percent_of_heat_carrying_phonons_scattering": 16, "tunnelling_percent_of_conductivity": 6}, "ground_state": {"method": "r²SCAN+rVV10", "program": "dft", "energy_above_hull_meV_per_atom": 8, "magnetic_order": "none"}, "notes_on_the_results": {"notes": ["The conductivity would be 21% higher without four-phonon scattering, and unchanged in the relaxation-time approximation.", "Our own correction for the longest sound waves, which phono3py's mesh samples poorly, gives 8% of the conductivity.", "The grains' walls are taken to scatter every phonon. The conductivity in grains includes 0.07 W/(m K) of tunnelling, which was calculated again with the walls' scattering added to the modes' widths. The values by axis within one grain include tunnelling.", "Tunnelling isn't calculated again for the mean values without four-phonon scattering and with one isotope of each element, but is held at 0.07 W/(m K).", "By the fitted force constants, the lowest optical mode at Γ is 51 cm⁻¹, moving the atoms mostly perpendicular to c, with 58% of its kinetic energy on Rb, 23% on Sb (16% on Sb1) and 14% on K; and the lowest mode of the waves that double the cell, at Z, is 19 cm⁻¹, moving the atoms mostly perpendicular to c, with 65% of its kinetic energy on Sb (34% on Sb1 and 31% on Sb2), 20% on Ca and 15% on Rb. Under 40 cm⁻¹ the fit can be off by tens of cm⁻¹, and can hide a weak instability. A mode can be low because its atoms are heavy, so these shares needn't show which atom is held most loosely.", "A separate calculation of its harmonic spectrum, by frozen waves, found no imaginary mode at its own wavevectors."]}, "run_times": {"this_property": ["Drawing of randomly displaced supercells: 1 s on 4 vCPUs (AMD EPYC).", "r²SCAN+rVV10 single point, 104 runs: from 4 s (24 atoms, 2×2×2 k-mesh) to 40 s (30 atoms, 2×2×2 k-mesh) on 16 vCPUs, summing to 26 min.", "r²SCAN+rVV10 single point, 56 runs: from 10 s (18 atoms, 6 k-points) to 47 s (18 atoms, 12 k-points) on 4 vCPUs (Intel Xeon), summing to 20 min.", "r²SCAN DFPT permittivity and Born charges with their ground state (6 atoms, 64 k-points, further k-points of its own for the field's response): 26 s on 4 vCPUs (Intel Xeon).", "phono3py and FourPhonon, phonon Boltzmann transport with three-phonon scattering and randomly sampled four-phonon processes, after a fit of force constants to given forces (6 atoms, 2,025 three-phonon q-points): 4.5 min on 16 vCPUs (AMD EPYC).", "Together these used 9.4 vCPU-hours."]}}